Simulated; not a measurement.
{"material": "HfIr₃ on CdZnTe₂(001)", "family": "metallic compounds on III–V and II–VI semiconductors", "design": {"semiconductor": "CdZnTe2", "face": "(001)", "contact": "HfIr3"}, "name": "HfIr₃ on CdZnTe₂(001)", "semiconductor": "CdZnTe2", "semiconductor_face": "(001)", "contact": "HfIr3", "contact_structure": "relaxed from COD 1522740", "contact_space_group": "Pm-3m", "spin": "none, so any magnetic order is left out", "terminating_element": null, "segregated_element": null, "method": "Periodic cells of alternating semiconductor and contact, each with two interfaces and its own orientation of the contact, which takes the strain. The learned potential PET-MAD chose each cell's endings and arrangement. Our DFT code then relaxed all but the semiconductor's middle in r²SCAN (PAW, 480 eV). A barrier joins r²SCAN's Fermi level to the bulk's HSE06 band edges through the electrostatic potential in that middle, with spin–orbit coupling in the valence edge. It and the interface energy are means of the cell's two interfaces. The interface energy is against the bulk semiconductor and the strained contact, whose strain energy is the learned potential's, at the chemical potentials given, which are in the middle of any range that is left free, and against the pure element for any added atoms. That with no reservoir has each cell at the potentials that favour it least, of those that the two crystals allow with the difference between the two mixed elements held as given. A relaxation has settled once its forces are under 0.12 eV/Å and the next step promises under 0.03 eV, or once they are under 0.35 eV/Å and two steps have gained under 0.03 eV.", "check_against_measurements": {"summary": "This method failed its comparison with measurements on such contacts. Against 47 published barriers of cleanly laid contacts on III–V crystals, nearly all pure metals and two on an antimony-covered face, it was 0.30 eV off (root mean square), and 0.19 eV too low on average. The difference between two contacts on one crystal was 0.22 eV off, which is worse than the 0.17 eV of predicting none, though the difference between two semiconductors under one metal did beat that. These compounds, the ordered alloys and interface energies are unchecked. So these values are this method's, and aren't known to be a real contact's.", "properties": {}}, "notes": ["with one cell, the barrier is that of the arrangement found, and another search could give a different one", "every interface is clean and at 0 K; the search lets the outer 3 to 4 Å of each crystal mix, which for a reactive metal can take up most or all of the contact, as that may be only 11 Å thick", "the search is short and can miss the lowest arrangement, and the barriers have no image lowering or band bending", "the k-mesh is shifted to leave out the zone's centre, so states at a band's very edge aren't sampled; a negative barrier means that the Fermi level lies in the band, and its size is rough", "VASP supplied the band edges' small steps from the k-mesh to the true extrema, and the spin–orbit shift", "the two mixed elements' chemical potentials differ as the energies of formation of CdTe and ZnTe do, or as nearly as the contact allows", "CdZnTe₂ is an ordered crystal, which stands for the alloy with equal parts", "a parent compound's calculated gap is 0.2 to 0.4 eV too narrow, so this crystal's is probably narrower than the real alloy's", "the comparison with measurements above has no II–VI crystal; in a separate one, electron barriers on ZnS, ZnTe and CdTe were nearly 0.4 eV too low"], "caution": "Some of these results are doubtful; see the notes after them.", "electron_barrier_eV": 0.76, "hole_barrier_eV": 0.72, "hse06_band_gap_eV": 1.48, "interface_energy_J_per_m2": 0.89, "interface_energy_with_no_reservoir_J_per_m2": 1.73, "values_are": "means over the cells", "cells_without_a_result": 0, "barrier_standard_error_eV": 0.14, "barrier_standard_error_is": "from the 0.14 eV by which such a contact's cells usually scatter", "chemical_potentials_against_the_elements_eV": {"Cd": -0.56, "Zn": -0.56, "Te": -0.56, "Hf": -1.7, "Ir": -0.57}, "cells": [{"contact_face": "(100)", "contact_strains_percent": [1.4, 1.4], "area_angstrom2": 79.8, "formula": "Cd15Hf20Ir50Te36Zn16", "electron_barrier_eV": 0.76, "hole_barrier_eV": 0.72, "interface_energy_J_per_m2": 0.89, "rough_electron_barriers_at_the_semiconductors_upper_and_lower_faces_from_the_field_in_its_middle_eV": [0.62, 0.89], "depth_of_the_deepest_atom_whose_bonding_differs_from_the_bulks_angstrom": 3.5, "k_mesh": [4, 4, 1], "largest_force_eV_per_angstrom": 0.05, "relaxation_settled": true, "thickest_mixed_layer_angstrom": 0.0, "contact_atoms": 70, "contact_atoms_over_3.6_angstrom_from_the_semiconductors": 50, "structure_from_the_learned_potential": {"lattice_angstrom": [[8.936, 0.0, 0.0], [0.0, 8.936, 0.0], [-4.195, -1.331, 41.377]], "species": ["Ir", "Ir", "Ir", "Ir", "Ir", "Ir", "Ir", "Ir", "Ir", "Ir", "Hf", "Hf", "Hf", "Hf", "Hf", "Ir", "Ir", "Ir", "Ir", "Ir", "Te", "Te", "Te", "Te", "Cd", "Cd", "Cd", "Te", "Te", "Te", "Te", "Zn", "Zn", "Zn", "Zn", "Te", "Te", "Te", "Te", "Cd", "Cd", "Cd", "Cd", "Te", "Te", "Te", "Te", "Zn", "Zn", "Zn", "Zn", "Te", "Te", "Te", "Te", "Cd", "Cd", "Cd", "Cd", "Te", "Te", "Te", "Te", "Zn", "Zn", "Zn", "Zn", "Te", "Te", "Te", "Te", "Cd", "Cd", "Cd", "Cd", "Te", "Te", "Te", "Te", "Zn", "Zn", "Te", "Te", "Te", "Zn", "Te", "Zn", "Ir", "Ir", "Ir", "Ir", "Ir", "Hf", "Hf", "Hf", "Hf", "Hf", "Ir", "Ir", "Ir", "Ir", "Ir", "Ir", "Ir", "Ir", "Ir", "Ir", "Hf", "Hf", "Hf", "Hf", "Hf", "Ir", "Ir", "Ir", "Ir", "Ir", "Ir", "Ir", "Ir", "Ir", "Ir", "Ir", "Ir", "Ir", "Ir", "Ir", "Hf", "Hf", "Hf", "Hf", "Hf", "Ir", "Ir", "Ir", "Ir", "Ir"], "cartesian_positions_angstrom": [[4.915, 2.261, -16.688], [5.808, 4.946, -16.672], [2.236, 3.16, -16.669], [7.6, 1.37, -16.669], [4.028, 8.522, -16.667], [6.71, 7.624, -16.664], [3.117, 5.845, -16.666], [0.453, 6.734, -16.654], [8.482, 4.045, -16.642], [1.355, 0.486, -16.639], [6.667, 3.144, -14.836], [3.161, 1.395, -14.83], [8.494, 8.532, -14.814], [4.91, 6.724, -14.815], [1.334, 4.931, -14.799], [7.592, 5.838, -14.721], [2.25, 7.614, -14.709], [0.445, 2.269, -14.701], [4.027, 4.035, -14.698], [5.791, 0.505, -14.687], [6.694, 7.684, -12.784], [3.143, 5.761, -12.761], [8.385, 4.045, -12.753], [1.407, 0.49, -12.751], [4.97, 2.266, -12.475], [2.105, 1.968, -10.14], [6.714, 6.802, -9.929], [4.711, 2.242, -9.518], [0.361, 6.676, -9.356], [4.13, 6.73, -9.312], [8.536, 2.214, -9.282], [0.005, -0.042, -7.863], [0.012, 4.466, -7.86], [4.485, -0.059, -7.825], [4.47, 4.539, -7.848], [6.702, 8.936, -6.376], [6.702, 4.468, -6.376], [2.234, 0.0, -6.376], [2.234, 4.468, -6.376], [6.702, 6.702, -4.653], [6.702, 2.234, -4.653], [2.234, 6.702, -4.653], [2.234, 2.234, -4.653], [8.936, 6.702, -2.929], [0.0, 2.234, -2.929], [4.468, 6.702, -2.929], [4.468, 2.234, -2.929], [0.0, 0.0, -1.464], [0.0, 4.468, -1.464], [4.468, 0.0, -1.464], [4.468, 4.468, -1.464], [6.702, 8.936, 0.0], [6.702, 4.468, 0.0], [2.234, 0.0, 0.0], [2.234, 4.468, 0.0], [6.702, 6.702, 1.724], [6.702, 2.234, 1.724], [2.234, 6.702, 1.724], [2.234, 2.234, 1.724], [8.936, 6.702, 3.447], [0.0, 2.234, 3.447], [4.468, 6.702, 3.447], [4.468, 2.234, 3.447], [0.0, 0.0, 4.912], [0.0, 4.468, 4.912], [4.468, 0.0, 4.912], [4.468, 4.468, 4.912], [6.702, 8.936, 6.376], [6.702, 4.468, 6.376], [2.234, 0.0, 6.376], [2.234, 4.468, 6.376], [6.675, 6.702, 8.094], [6.744, 2.218, 8.122], [2.137, 6.718, 8.082], [2.338, 2.233, 8.09], [4.387, 6.597, 9.708], [4.53, 2.55, 9.844], [0.116, 1.812, 9.878], [8.848, 6.697, 10.11], [4.313, 0.096, 10.231], [0.285, 4.237, 10.512], [1.684, 3.734, 12.927], [6.862, 1.751, 12.924], [3.464, 8.968, 12.928], [8.634, 7.115, 12.963], [5.275, 5.403, 12.974], [0.632, 0.842, 13.019], [1.546, 8.091, 14.803], [8.786, 2.676, 14.846], [7.005, 6.286, 14.883], [3.428, 4.52, 14.913], [5.184, 0.937, 14.916], [4.303, 7.178, 15.015], [6.103, 3.621, 15.028], [0.7, 5.421, 15.037], [2.545, 1.845, 15.033], [7.809, 8.914, 15.043], [1.605, 3.614, 16.831], [6.993, 1.822, 16.838], [2.504, 6.306, 16.844], [3.395, 8.973, 16.854], [0.721, 0.927, 16.852], [7.875, 4.506, 16.865], [8.776, 7.193, 16.866], [5.183, 5.393, 16.869], [4.303, 2.726, 16.868], [6.066, 8.063, 16.88], [0.724, 5.4, 18.856], [6.085, 3.612, 18.856], [2.499, 1.825, 18.848], [7.867, 8.982, 18.855], [4.284, 7.182, 18.86], [3.395, 4.5, 18.817], [8.766, 2.713, 18.818], [5.183, 0.93, 18.81], [1.614, 8.083, 18.82], [6.978, 6.292, 18.819], [2.508, 6.293, 20.785], [7.869, 4.504, 20.78], [4.294, 2.721, 20.78], [0.721, 0.932, 20.784], [6.082, 8.075, 20.781], [1.617, 3.615, 20.789], [6.973, 1.826, 20.788], [3.404, 8.976, 20.79], [8.765, 7.186, 20.789], [5.19, 5.399, 20.79], [0.715, 5.402, 22.723], [6.073, 3.613, 22.724], [2.51, 1.833, 22.717], [7.861, 8.972, 22.716], [4.297, 7.191, 22.726], [3.401, 4.51, 22.758], [8.757, 2.72, 22.754], [5.187, 0.931, 22.752], [1.617, 8.075, 22.75], [6.972, 6.289, 22.756]]}, "structure_relaxed_in_r2scan": {"lattice_angstrom": [[8.936, 0.0, 0.0], [0.0, 8.936, 0.0], [-4.195, -1.331, 41.346]], "species": ["Ir", "Ir", "Ir", "Ir", "Ir", "Ir", "Ir", "Ir", "Ir", "Ir", "Hf", "Hf", "Hf", "Hf", "Hf", "Ir", "Ir", "Ir", "Ir", "Ir", "Te", "Te", "Te", "Te", "Cd", "Cd", "Cd", "Te", "Te", "Te", "Te", "Zn", "Zn", "Zn", "Zn", "Te", "Te", "Te", "Te", "Cd", "Cd", "Cd", "Cd", "Te", "Te", "Te", "Te", "Zn", "Zn", "Zn", "Zn", "Te", "Te", "Te", "Te", "Cd", "Cd", "Cd", "Cd", "Te", "Te", "Te", "Te", "Zn", "Zn", "Zn", "Zn", "Te", "Te", "Te", "Te", "Cd", "Cd", "Cd", "Cd", "Te", "Te", "Te", "Te", "Zn", "Zn", "Te", "Te", "Te", "Zn", "Te", "Zn", "Ir", "Ir", "Ir", "Ir", "Ir", "Hf", "Hf", "Hf", "Hf", "Hf", "Ir", "Ir", "Ir", "Ir", "Ir", "Ir", "Ir", "Ir", "Ir", "Ir", "Hf", "Hf", "Hf", "Hf", "Hf", "Ir", "Ir", "Ir", "Ir", "Ir", "Ir", "Ir", "Ir", "Ir", "Ir", "Ir", "Ir", "Ir", "Ir", "Ir", "Hf", "Hf", "Hf", "Hf", "Hf", "Ir", "Ir", "Ir", "Ir", "Ir"], "cartesian_positions_angstrom": [[4.916, 2.257, -16.684], [5.799, 4.935, -16.66], [2.232, 3.151, -16.656], [7.603, 1.37, -16.657], [4.029, 8.524, -16.66], [6.711, 7.622, -16.662], [3.118, 5.841, -16.667], [0.447, 6.729, -16.656], [8.479, 4.043, -16.645], [1.359, 0.481, -16.64], [6.651, 3.137, -14.848], [3.18, 1.392, -14.84], [8.517, 8.524, -14.842], [4.911, 6.723, -14.842], [1.317, 4.936, -14.828], [7.583, 5.84, -14.713], [2.259, 7.604, -14.7], [0.445, 2.266, -14.685], [4.013, 4.048, -14.703], [5.808, 0.483, -14.695], [6.7, 7.697, -12.813], [3.141, 5.74, -12.787], [8.379, 4.036, -12.772], [1.418, 0.487, -12.767], [4.972, 2.258, -12.5], [2.102, 1.976, -10.205], [6.72, 6.801, -9.974], [4.711, 2.243, -9.533], [0.369, 6.674, -9.349], [4.135, 6.724, -9.315], [8.543, 2.209, -9.278], [0.008, -0.043, -7.87], [0.01, 4.463, -7.872], [4.482, -0.062, -7.834], [4.469, 4.541, -7.852], [6.702, 8.936, -6.376], [6.702, 4.468, -6.376], [2.234, 0.0, -6.376], [2.234, 4.468, -6.376], [6.702, 6.702, -4.653], [6.702, 2.234, -4.653], [2.234, 6.702, -4.653], [2.234, 2.234, -4.653], [8.936, 6.702, -2.929], [0.0, 2.234, -2.929], [4.468, 6.702, -2.929], [4.468, 2.234, -2.929], [0.0, 0.0, -1.464], [0.0, 4.468, -1.464], [4.468, 0.0, -1.464], [4.468, 4.468, -1.464], [6.702, 8.936, 0.0], [6.702, 4.468, 0.0], [2.234, 0.0, 0.0], [2.234, 4.468, 0.0], [6.702, 6.702, 1.724], [6.702, 2.234, 1.724], [2.234, 6.702, 1.724], [2.234, 2.234, 1.724], [8.936, 6.702, 3.447], [0.0, 2.234, 3.447], [4.468, 6.702, 3.447], [4.468, 2.234, 3.447], [0.0, 0.0, 4.912], [0.0, 4.468, 4.912], [4.468, 0.0, 4.912], [4.468, 4.468, 4.912], [6.702, 8.936, 6.376], [6.702, 4.468, 6.376], [2.234, 0.0, 6.376], [2.234, 4.468, 6.376], [6.678, 6.699, 8.11], [6.737, 2.222, 8.126], [2.125, 6.717, 8.097], [2.329, 2.235, 8.092], [4.388, 6.589, 9.713], [4.521, 2.547, 9.836], [0.102, 1.831, 9.846], [8.852, 6.698, 10.11], [4.311, 0.09, 10.259], [0.287, 4.239, 10.569], [1.696, 3.744, 12.946], [6.859, 1.743, 12.951], [3.464, 8.95, 12.969], [8.636, 7.121, 12.998], [5.286, 5.402, 13.016], [0.635, 0.859, 13.066], [1.566, 8.109, 14.822], [8.785, 2.694, 14.864], [6.994, 6.282, 14.903], [3.438, 4.521, 14.921], [5.183, 0.924, 14.929], [4.299, 7.176, 15.056], [6.109, 3.6, 15.059], [0.705, 5.43, 15.049], [2.547, 1.854, 15.059], [7.811, 8.909, 15.072], [1.609, 3.614, 16.837], [6.989, 1.814, 16.858], [2.497, 6.304, 16.852], [3.387, 8.982, 16.86], [0.721, 0.929, 16.856], [7.882, 4.506, 16.865], [8.779, 7.19, 16.865], [5.184, 5.388, 16.882], [4.303, 2.719, 16.878], [6.069, 8.062, 16.884], [0.723, 5.398, 18.858], [6.089, 3.61, 18.861], [2.502, 1.824, 18.853], [7.878, 8.973, 18.858], [4.286, 7.184, 18.859], [3.393, 4.505, 18.819], [8.764, 2.717, 18.812], [5.191, 0.93, 18.824], [1.618, 8.081, 18.82], [6.976, 6.285, 18.821], [2.509, 6.293, 20.778], [7.872, 4.502, 20.779], [4.293, 2.719, 20.772], [0.723, 0.932, 20.778], [6.081, 8.076, 20.768], [1.616, 3.612, 20.783], [6.972, 1.821, 20.78], [3.4, 8.972, 20.78], [8.762, 7.181, 20.781], [5.189, 5.399, 20.775], [0.721, 5.399, 22.701], [6.079, 3.606, 22.699], [2.514, 1.826, 22.699], [7.865, 8.97, 22.696], [4.3, 7.188, 22.702], [3.403, 4.512, 22.734], [8.76, 2.718, 22.724], [5.189, 0.928, 22.735], [1.618, 8.077, 22.724], [6.975, 6.283, 22.733]]}}], "notes_on_the_results": {"notes": ["in cell 1 the two interfaces together are rich in the semiconductor's anions, as the search could choose among a face's endings and add atoms; a real contact with fewer to draw on could have another barrier", "the search could add or remove atoms at the chemical potentials given, as if from a reservoir, and the interface energy includes what that gained; had the two crystals been their only source, with pure elements left over or the alloy's proportions shifted, the same cells would give 1.73 J/m², or less if those elements reacted in turn", "along (001) this ordered alloy is a stack of pure planes, and the search tried only three of each face's four endings, so which parent compound's layer meets the contact, and a surplus of up to a plane, may come from that limit or from only a slight preference"]}, "run_times": ["structure search with the learned potential PET-MAD (137 atoms): 1,253 s on 16 vCPUs (AMD EPYC).", "r²SCAN relaxation in our DFT code (137 atoms): 554 s on 16 vCPUs (Intel Xeon).", "r²SCAN single point in our DFT code (137 atoms): 1,624 s on 60 vCPUs (Intel Xeon)."]}